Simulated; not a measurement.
{"formula": "Cs2SrCeSe4", "space_group": "P2/m", "property": "orbital make-up of the electronic states", "method": {"name": "r²SCAN+rVV10, with Löwdin's projections of the states", "program": "our DFT code", "known_error": "In our tests on 61 crystals, our DFT code and VASP agreed within 0.05 eV on a centre and 1 point on a share nine times in ten, but another choice of orbitals often changes a share by 10 to 60% of itself, and typically moves a centre by 0.1 eV, or by 0.3 for an early metal's d and 0.7 for a metal's p."}, "notes": ["Our DFT code projects the states on free atoms' orbitals, made orthogonal by Löwdin's method, and our own script averages over energy, so counts and shares are approximate.", "A shell's centre is the mean energy of the middle 80% of its filled states, over all its element's atoms, and its marks are the means around their 10% and 90% points. Its count includes its share of the bonds, so a formally empty shell has one too.", "Energies are from the valence-band top, and states are counted down to −12 eV, or −17 for Cs 5p, Ce 5d and Se 4p. A shell may have gaps between its marks, so its centre is a mean and needn't be a level. Weight in a distant band can pull a mark far out, and the centre too.", "The shares of the highest filled and the lowest empty state are means over any states that are degenerate with them. Those within 0.3 eV can differ, since a flatter band nearby can outweigh that state.", "The rest of the states lies in shells that aren't named, such as most elements' outer s, or in no orbital, as between the atoms. Most metals' empty p shells aren't projected on, so their neighbours' counts and shares take in part of that weight.", "The empty d shell of Sr is projected on for the shares, and not for the counts.", "The empty d shell of Cs isn't projected on, so the other atoms' shares take in part of that weight.", "The d shells of Sr and Ce are wide enough to take in part of the neighbours' states, so their weight in the filled states can be too high.", "These states are calculated without spin–orbit coupling, which would split Ce 4f, Cs 5p and Se 4p.", "The remaining notes are on the crystal's structure and ground state.", "r²SCAN leaves the 4f electron of trivalent Ce at the Fermi level, which can make an insulator a metal. A partly filled 4f shell has several states in r²SCAN, and a calculation can end in one that is up to 0.1 eV per atom above the lowest."], "caution": "The crystal's structure or ground state is in some doubt; see the notes after the results.", "values": {"filled_shells": {"Cs 5p": {"electrons_per_atom": 6.0, "centre_eV": -8.11, "lower_mark_eV": -8.6, "upper_mark_eV": -7.7}, "Ce 5d": {"electrons_per_atom": 2.1, "centre_eV": null, "lower_mark_eV": null, "upper_mark_eV": -1.1}, "Ce 4f": {"electrons_per_atom": 1.0, "centre_eV": -0.67, "lower_mark_eV": -1.3, "upper_mark_eV": -0.3}, "Se 4p": {"electrons_per_atom": 5.0, "centre_eV": -1.18, "lower_mark_eV": -2.1, "upper_mark_eV": -0.4}}, "shares_within_0.3_eV_of_the_valence_band_top_percent": {"Se 4p": 87, "Ce 4f": 7, "Sr 4d": 1, "Ce 5d": 1, "the rest": 3}, "shares_within_0.3_eV_of_the_conduction_band_bottom_percent": {"Ce 4f": 97, "Se 4p": 2, "the rest": 1}, "shares_of_the_highest_filled_state_percent": {"Se 4p": 96, "the rest": 3}, "shares_of_the_lowest_empty_state_percent": {"Ce 4f": 99, "Se 4p": 1, "the rest": 1}}, "structure": {"cell": {"a": 7.624, "b": 4.413, "c": 8.661, "beta": 106.98}, "sites": [["Cs", "1a", 0, 0, 0], ["Cs", "1e", 0.5, 0.5, 0], ["Sr", "1f", 0, 0.5, 0.5], ["Ce", "1g", 0.5, 0, 0.5], ["Se", "2m", 0.2562, 0, 0.6918], ["Se", "2n", 0.2894, 0.5, 0.3121]], "relaxed_in": "r²SCAN+rVV10", "starting_structure": "a calculated one from the Alexandria database"}, "ground_state": {"method": "r²SCAN+rVV10", "program": "our DFT code", "energy_above_hull_meV_per_atom": 21, "magnetic_order": "none"}, "notes_on_the_results": {"notes": ["Part of Ce 5d lies far down, among the s bands, which pull its lower mark down to −11.0 eV, and can pull its centre too, which comes out at −2.61 eV, so neither is given as a value.", "The highest energy at which Cs 5p holds most of the states is −7.60 eV, and the next band begins 5.00 eV above that.", "The remaining notes are on the crystal's structure and ground state.", "At its size, the gap in r²SCAN+rVV10 is typically 20 to 40% too narrow, by our tests, and can be under half the real one.", "Its Ce comes out tetravalent, with no moment, which is doubtful in a compound without N, O, F or Cl: in our tests Ce was trivalent in all 30 such compounds that had a gap and a measured structure, though most of their formulas ask for that. So the real crystal, if it exists, may have moments on Ce, and then a narrower gap or none, whatever the method's usual error."]}, "run_times": {"this_property": ["Our DFT code, r²SCAN+rVV10 single point with density of states, 2 runs (8 atoms, 112 k-points, 728-point k-mesh for the density of states): 47 to 67 s each on 16 vCPUs (Intel Xeon).", "Of these, the runs added for the analysis of the shells (methods run: r²SCAN+rVV10) used 13 vCPU-minutes.", "Of these, the runs added for the analysis of the band edges (methods run: r²SCAN+rVV10) used 18 vCPU-minutes.", "A calculation may also rest on runs that weren't added for it."]}}